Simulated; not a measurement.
{"formula": "HfTi3O8", "space_group": "P-1", "property": "point defect", "of": {"defect": "interstitial H"}, "method": {"name": "r²SCAN supercell at one k-point, searched from several starting structures in PBEsol, corrected for its size, and set against HSE06's band edges", "program": "VASP 6.6.1, with our DFT code for the band edges and the permittivity, and pydefect 0.10.1 for the correction", "known_error": "This sort of defect wasn't checked systematically, but donors' levels deeper than 0.1 eV were 0.4 eV from measured ones on average, and anion vacancies' 0.6 eV; formation energies were 0.5 eV off for Schottky and Frenkel pairs, nearly all in halides, and a like calculation of neutral oxygen vacancies was 0.8 eV off."}, "notes": ["Charges from +1 to −1 were calculated, in a supercell of 96 atoms whose images lie 10.3 Å apart. There, at one mean-value k-point, away from Γ, VASP relaxed eleven defect structures with PBEsol, and then, with r²SCAN, the best at each charge that the defect held. A relaxation stops, often at its first step in the second functional, once it is predicted to gain under 4 meV more in the first or 8 meV in the second, and that gain is counted. One that runs out of steps may have up to 50 meV left. The size correction (after Kumagai and Oba) uses a static permittivity of 20 to 37 by axis.", "The remaining notes are on the crystal's structure and ground state.", "The gap in r²SCAN is typically 20 to 30% too narrow, by our tests."], "caution": "Some of these results are doubtful; see the notes after them.", "values": {"host_band_gap_eV": 4.06, "stable_charges": [1, 0, -1], "transition_levels": [{"charges": "+1/0", "above_valence_band_eV": 3.55, "below_conduction_band_eV": 0.51, "kind": "electron localised at the defect"}, {"charges": "0/-1", "above_valence_band_eV": null, "below_conduction_band_eV": null}], "formation_energy_with_fermi_level_at_valence_band_top_eV": {"+1": -1.78, "0": 1.77, "-1": 5.66}, "formation_energy_with_fermi_level_in_mid_gap_eV": 0.25, "growth_for_these_energies": {"favours_the_defect": "most", "chemical_potentials_from_elements_at_0_K_eV": {"H": -0.71}, "in_equilibrium_with": ["H₂ gas at 1000 K and 1 bar"]}, "unpaired_electrons": {"+1": 0, "0": 1, "-1": 0}, "capture_of_a_carrier": {"charge_before": 0, "captures": "hole", "zero_phonon_line_eV": 3.55, "relaxation_energy_eV": 0.55, "mean_phonon_energy_meV": 80, "huang_rhys_factor": 6.9, "classical_barrier_to_nonradiative_capture_eV": 4.06, "emission_peak_if_radiative_eV": 3.0, "emission_width_at_300_K_eV": 0.52}}, "structure": {"cell": {"a": 4.891, "b": 5.16, "c": 9.853, "alpha": 91.16, "beta": 90.99, "gamma": 99.23}, "sites": [["Hf", "2i", 0.2148, 0.2923, 0.228], ["Ti", "2i", 0.2172, 0.2761, 0.7245], ["Ti", "2i", 0.2349, 0.7904, 0.5234], ["Ti", "2i", 0.2372, 0.7901, 0.0265], ["O", "2i", 0.0377, 0.0412, 0.3764], ["O", "2i", 0.0461, 0.0427, 0.8702], ["O", "2i", 0.0598, 0.5562, 0.3781], ["O", "2i", 0.0687, 0.5327, 0.881], ["O", "2i", 0.4231, 0.6312, 0.6524], ["O", "2i", 0.4411, 0.1368, 0.5934], ["O", "2i", 0.4409, 0.6567, 0.1605], ["O", "2i", 0.4441, 0.1448, 0.0863]], "relaxed_in": "r²SCAN", "starting_structure": "an ordered model of a disordered alloy, made by putting other elements into a structure from the Materials Project or the Crystallography Open Database and relaxing it with the learned potential PET-OMat"}, "ground_state": {"method": "r²SCAN", "program": "our DFT code", "energy_above_hull_meV_per_atom": 50, "magnetic_order": "none"}, "notes_on_the_results": {"notes": ["Aligned by the mean electrostatic potential, HSE06's valence-band top lies 0.63 eV below r²SCAN's, and its conduction-band bottom 0.57 eV above r²SCAN's, whose gap is 2.85 eV with the supercell's settings. These values leave out spin–orbit coupling, which hardly changes the ground state's gap. Unless it is said below, a deep level stays put while those edges move, so its depth changes by that edge's shift.", "At the level (+1/0) the electron is localised on a single Ti (one with 7 O neighbours). Its energy is taken from the orbital that it fills, in the distorted cell with that orbital empty, since r²SCAN would spread it out, and moves with the conduction-band bottom from r²SCAN to HSE06. The level (0/−1) isn't settled, since if the localised electron comes out too deep, it comes out too near the conduction band. The crossing (+1/−1) doesn't depend on that, and lies 3.72 eV above the valence-band top.", "At a charge of +1, it has 1 O at 0.98 Å. At a charge of −1, it has 2 Ti at 1.77 to 1.90 Å and 4 O at 2.06 to 2.12 Å. At a charge of 0 the defect has the localised electron. 76% of its orbital is on one Ti. The Ti's 7 bonds to O, of 1.92 to 2.18 Å, change by between −0.01 and +0.09 Å.", "At a charge of 0 the defect can capture a hole from the valence-band top, which frees 3.55 eV. The atoms then move, by 1.1 amu^½ Å in mass-weighted distance, and give 0.55 eV to phonons, so the emission peaks at 3.00 eV. Of that relaxation, 0.22 eV is the correction for the cell's size, mostly for the ions' polarisation beyond it. The motion and its forces are only those within the cell. By the forces that set off that motion, the phonons' mean energy is 80 meV, and so the Huang–Rhys factor is 6.9. That makes the band 0.50 eV wide at half its height in the cold, and 0.52 eV at 300 K. The two states' parabolas cross 4.1 eV up, which is the classical barrier to capture without light. Any error in HSE06's gap passes into these energies. Stiff modes rule the phonons' mean energy, so the Huang–Rhys factor is a lower bound. In our tests in GaN, this method's emission peaks were 0.15 to 0.9 eV too low.", "By this method an electron also traps itself in the perfect crystal, by 0.32 eV, so no more than the rest of its depth binds it to the defect.", "These numbers aren't settled, and are only for information. Counted from the valence-band top, the runs put the level (0/−1) at 3.88 eV.", "H₂ is taken as no richer than at 1000 K and 1 bar, and all else is at 0 K. Steam and hydrogen's other gaseous compounds are counted only as solids at 0 K, so in a crystal that hydrogen reduces easily the true formation energy is higher. With the Fermi level less than 1.78 eV above the valence-band top its energy is below zero, so it would form until it had pushed the Fermi level back.", "The charge 0 is stable by only 0.16 eV, which is within this method's error, so it may not be stable at all. Only its likeliest places were calculated, so a lower one may have been missed. Only the nearest neighbours are listed, so longer bonds may be left out. In such a compound of Ti, HSE06's gap may be too wide as well as too narrow, and the levels' depths err with it. The edges' error also passes into the formation energies of charged states, and of those with a shallow or localised carrier."]}, "run_times": {"this_property": ["Our DFT code, r²SCAN single point (24 atoms, 40 k-points): 13 s on 4 vCPUs (AMD EPYC).", "Our DFT code, HSE06 single point with band energies (24 atoms, 50 k-points, bands at 5 k-points): 3.5 min on 16 vCPUs (AMD EPYC).", "Our DFT code, r²SCAN single point with band energies (24 atoms, 96 k-points, bands at 4 k-points): 9 s on 16 vCPUs (AMD EPYC).", "Our DFT code, r²SCAN DFPT Γ-point phonons, permittivity and Born charges with their ground state (24 atoms, 64 k-points, 64-point k-mesh for the density and further k-points of its own for the field's response): 1.7 min on 16 vCPUs (AMD EPYC).", "pydefect, finite-size charge corrections, 20 runs: 2 to 3 s each on 4 vCPUs (Intel Xeon), summing to 42 s.", "Its runs, timed or not, include those on the perfect crystal, and any on an element, but not those behind its hull of competing phases."]}}